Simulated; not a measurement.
{"formula": "NbCo", "space_group": "Pnma", "property": "optical response and colour of a metal", "method": {"name": "r²SCAN", "program": "dft", "known_error": "In our tests on 21 metals, its reflectance near 633 nm missed the measured one by 4 percentage points in the median, but by 19 to 28 in copper, TiN and AuAl₂, and in an earlier test by 38 in VN."}, "notes": ["The spectrum is that of independent particles, without local fields or spin–orbit coupling. The free electrons' damping isn't calculated, but taken as 0.1 eV. The transitions between bands are smeared by 0.1 eV, and their lifetimes, which would smooth peaks and dips, are left out.", "A reflectance is a flat surface's at normal incidence, and the colour is that of its mirror reflection in daylight. They and ε are means over polarisations. The film is free-standing and has that mean ε, and the sunlight is AM1.5G. The sphere is far smaller than the wavelength, and a value for a range is a mean over photon energy.", "These are the figures of the magnetic order that is given, and can change much with that order. The plasma energy and colour can be far off if the moments are false.", "The lowest plasmon is taken as the first energy at which ε₁ rises through zero with an ε₂ under 2, or under 5 if that zero is sharp. The strongest peak of energy loss can lie far higher. Over 8 eV ε₁ often grazes zero, so the plasmon can be many eV wide, and another zero could have counted. Its energy hasn't been tested against measurement.", "The remaining notes are on the crystal's structure and ground state.", "r²SCAN puts the magnetic metals Cr, Fe and Co too low in energy beside many of their compounds, so one that has been made can seem unstable, most of all where that element is among its competing phases.", "r²SCAN can give a metal moments that are too large, or that the real one lacks, and can choose the wrong order."], "values": {"unscreened_plasma_energy_of_free_electrons_eV": 2.11, "least_unscreened_plasma_energy_over_polarisations_eV": 1.75, "polarisation_of_plasmon_and_onset": "along a", "lowest_plasmon_eV": 17.28, "interband_onset_eV": null, "reflectance_percent": {"450 nm": 59, "550 nm": 59, "633 nm": 62, "650 nm": 61}, "permittivity_at_633_nm": {"ε1": 4.8, "ε2": 38}, "interband_ε2": {"0.5 eV": 76, "0.75 eV": 55, "1 eV": 47, "1.25 eV": 42, "1.5 eV": 40, "2 eV": 36, "3 eV": 25, "5 eV": 13}, "colour_CIELAB": {"L*": 82, "a*": 2, "b*": 1, "C*": 2}, "sunlight_absorbed_by_an_opaque_piece_percent": 39, "daylight_through_a_10_nm_film_percent": 13, "width_of_hyperbolic_range_eV": 0.0, "absorption_of_a_small_sphere_in_water_um2_per_um3": {"400 to 700 nm": 8.8, "700 to 1350 nm": 3.0}, "mean_interband_ε2_from_800_to_2500_nm": 49}, "structure": {"cell": {"a": 5.354, "b": 4.16, "c": 5.15}, "sites": [["Nb", "4c", 0.1613, 0.25, 0.1274], ["Co", "4c", 0.0637, 0.25, 0.643]], "relaxed_in": "r²SCAN", "starting_structure": "a calculated one from the Alexandria database"}, "ground_state": {"method": "r²SCAN", "program": "dft", "energy_above_hull_meV_per_atom": 70, "magnetic_order": "antiferromagnetic"}, "notes_on_the_results": {"notes": ["The free electrons' plasma energy is 2.11 eV (2.5 along a, 1.7 along b and 2.1 along c). The plasmon is given for light polarised along a, where the crystal conducts best. That polarisation's ε₁ first rises through zero at 0.25 eV, but with an ε₂ of 153 that is too damped to count as a plasmon. The lowest zero that is sharp, or has little loss, is the plasmon at 17.28 eV.", "For light polarised along a, the ε₂ of the transitions between bands is already over 1 at 0.3 eV, the lowest energy that is looked at, so no onset is given. A clear window, in which it stays under 1 just above the plasmon, is looked for only where the plasmon lies under 5 eV.", "At 633 nm, by axis, ε is 6.3 + 38i along a, 9.3 + 35i along b and −1.2 + 41i along c. Depending on the polarisation, it reflects 61% along a, 59% along b and 65% along c, a contrast of 6 points.", "The absorption of a small sphere of it in water has no strong, clear peak between 0.5 and 5 eV, but rises to 39 μm² per μm³ by 5 eV. The sphere's plasmon needs ε₁ near −3.5 and a small ε₂.", "From 2.51 eV to 2.90 eV, ε₁ is negative for one polarisation and positive for another, and that is the widest of several such stretches. But to count as hyperbolic it has to be larger in size than ε₂ in both, and no such range is 0.05 eV wide. Within that stretch it comes nearest at 2.75 eV, where ε is −2.3 + 28i along a, 2.4 + 29i along b and −0.75 + 24i along c.", "The remaining notes are on the crystal's structure and ground state.", "The crystal lies 70 meV per atom above another structure of this formula, one built by analogy with a form of NbRh, in space group Pm-3m."]}, "run_times": {"this_property": ["r²SCAN single point with independent-particle optics (8 atoms, 756 k-points, 378-point k-mesh for the optics, 137 bands, k·p interpolation between the k-points, spin-polarised): 2.3 min on 16 vCPUs (Intel Xeon)."]}}